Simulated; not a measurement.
{"formula": "TlLa(SeO3)2", "space_group": "C2/c", "property": "Bader charges", "method": {"name": "r²SCAN, with Bader's analysis of the density", "program": "our DFT code", "known_error": "In our tests on over 100 crystals, our DFT code's and VASP's mean charges of an element differed by 0.01 e in the median, and by about 0.3 e at most, in perchlorates, where our DFT code's match a calculation with all the electrons."}, "notes": ["A Bader charge is not an oxidation state: in a salt it's usually smaller, and in an alloy it also counts how the atoms share the space.", "Our own script averages the atoms' charges, and gives any maximum of the density on a bond between two like atoms of a non-metal or metalloid to those atoms.", "The values leave out spin–orbit coupling.", "The remaining notes are on the crystal's structure and ground state.", "The gap in r²SCAN is typically 20 to 30% too narrow, by our tests."], "structure": {"cell": {"a": 8.665, "b": 10.941, "c": 7.784, "beta": 106.44}, "sites": [["Tl", "4e", 0, 0.1624, 0.25], ["La", "4e", 0, 0.562, 0.25], ["Se", "8f", 0.2044, 0.1221, 0.8035], ["O", "8f", 0.0939, 0.3862, 0.074], ["O", "8f", 0.1857, 0.2687, 0.7326], ["O", "8f", 0.2232, 0.0403, 0.6264]], "relaxed_in": "r²SCAN", "starting_structure": "a calculated one from the Alexandria database"}, "values": {"mean_charges_e": {"Tl": 0.82, "La": 2.28, "Se": 2.01, "O": -1.19}, "mean_basin_volumes_Å3": {"Tl": 30.5, "La": 18.2, "Se": 15.6, "O": 16.2}}, "ground_state": {"method": "r²SCAN", "program": "our DFT code", "energy_above_hull_meV_per_atom": 15, "magnetic_order": "none"}, "run_times": {"this_property": ["Our DFT code, r²SCAN single point with Bader charges (20 atoms, 128 k-points): 28 s on 16 vCPUs (Intel Xeon)."]}}